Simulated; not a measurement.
{"formula": "CoVO3", "space_group": "P-1", "property": "band gap and magnetic moments under pressure", "method": {"name": "r²SCAN+U (U = 2.3 eV on Co and 1 eV on V), from cells of slightly less and more volume with the shape and atoms relaxed, at 0 K", "program": "dft", "known_error": "In our tests of r²SCAN on nine mostly stiff crystals without moments, the gap's dE/d ln V was on average 1.0 eV from the measured one and its dE/dP 7 meV per GPa, though a soft crystal's error per GPa can be many times that, and those tests say nothing of a magnet's slopes."}, "notes": ["The remaining notes are on the crystal's structure and ground state.", "In our tests on oxides, the gap in r²SCAN with a U missed measured ones by 0.5 eV on average, and was about as often too wide as too narrow.", "r²SCAN+U can choose the wrong magnetic order, or give one to a crystal that really has none."], "structure": {"cell": {"a": 4.921, "b": 5.04, "c": 5.415, "alpha": 62.44, "beta": 89.76, "gamma": 61.56}, "sites": [["Co", "2i", 0.15, 0.2125, 0.4296], ["V", "2i", 0.3553, 0.7841, 0.0524], ["O", "2i", 0.0739, 0.711, 0.2341], ["O", "2i", 0.2696, 0.6686, 0.7652], ["O", "2i", 0.4647, 0.9857, 0.2386]], "relaxed_in": "r²SCAN+U (U = 2.3 eV on Co and 1 eV on V)", "starting_structure": "a calculated one from the Materials Project"}, "values": {"gap_slope_with_pressure_meV_per_GPa": -9.9, "gap_slope_with_log_volume_eV": 1.81, "least_direct_gap_slope_with_log_volume_eV": 2.03, "log_moment_slope_with_log_volume": 0.2, "hydrostatic_bulk_modulus_GPa": 183}, "ground_state": {"method": "r²SCAN+U", "program": "dft", "energy_above_hull_meV_per_atom": 15, "band_gap_eV": 1.35, "magnetic_order": "antiferromagnetic"}, "notes_on_the_results": {"notes": ["With 2% less and more volume (steps of 0.02 in ln V), and the shape and atoms relaxed, in the same magnetic order, the pressure changes by +3.86 and −3.46 GPa, which is a bulk modulus of 183 GPa. Each 1% of volume changes a by 0.21%, b by 0.33% and c by 0.36%, and the angles too.", "The r²SCAN+U gap changes by −36 meV when squeezed and by +36 meV when stretched, so dE/d ln V is 1.81 eV and dE/dP is −9.9 meV per GPa.", "The least direct gap changes by −40 meV when squeezed and by +41 meV when stretched, so its dE/d ln V is 2.03 eV and its dE/dP is −11.1 meV per GPa.", "The integral of the spin density's size, which is 0.79 μB per atom, changes by −0.41% when squeezed and by +0.40% when stretched, so d ln m/d ln V is 0.20."]}, "run_times": {"this_property": ["r²SCAN+U relaxation in a fixed cell, 9 runs (20 atoms, 224 k-points, spin-polarised): from 59 s (2 steps) to 4.1 min (7 steps) on 16 vCPUs (AMD EPYC), summing to 24 min.", "r²SCAN+U single point with band energies, 3 runs (20 atoms, 224 k-points, bands at 93 k-points, spin-polarised): 32 to 50 s each on 16 vCPUs (AMD EPYC), summing to 2.0 min.", "Together these used 6.8 vCPU-hours."]}}